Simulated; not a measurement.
{"formula": "AlAs", "space_group": "F-43m", "property": "an insulator's quasiparticle gap, as photoemission measures it", "method": {"name": "a repeat of G₀W₀, starting from the crystal as relaxed in r²SCAN", "program": "VASP 6.6.1", "settings": {"start": "r²SCAN"}, "as_run": ["G₀W₀ was repeated only on a coarser k-mesh and with the smaller bases, with no estimate of the repeat's own error. The corrections for finer meshes and for the largest basis are our DFT code's in both results, and are unchecked."], "by_quantity": ["band gap, least direct gap: G₀W₀ from r²SCAN"], "the_first_calculation_in_general": "One step of many-body perturbation theory corrects a starting functional's band edges for screened exchange and correlation. Excitons, phonons and spin–orbit coupling, which usually lower absorption edges, are left out. Started from r²SCAN it averaged 0.1 eV above 24 simple solids' measured gaps, and started from HSE06 0.3, scattering by 0.2. From r²SCAN, shallow filled d levels left gaps too narrow, by 1.4 eV in CuCl and 0.5 in ZnO, probably partly because our basis is incomplete. Our DFT code calculates the quasiparticle levels. Our own scripts extrapolate them in plane waves and k-points, interpolate the corrections onto the crystal's denser bands, and for heavy atoms may estimate spin–orbit coupling from its effect in r²SCAN."}, "notes": ["VASP repeated G₀W₀ from r²SCAN on the ground state's structure, with its own PAW files, on 64 k-points. VASP also repeated the runs that extrapolate the basis, up to a cutoff of 400 eV in the screening, on a coarse mesh. The corrections for finer meshes and higher cutoffs are our DFT code's."], "caution": "Some of these results are doubtful; see the notes after them.", "structure": {"cell": {"a": 5.678}, "sites": [["Al", "4a", 0, 0, 0], ["As", "4c", 0.25, 0.25, 0.25]], "relaxed_in": "r²SCAN", "starting_structure": "a measured one from the Crystallography Open Database"}, "values": {"band_gap_by_G₀W₀_from_r²SCAN_in_eV": 2.43, "least_direct_gap_by_G₀W₀_from_r²SCAN_in_eV": 3.25, "excess_of_the_least_direct_gap_over_the_band_gap_by_G₀W₀_from_r²SCAN_in_eV": 0.82}, "notes_on_the_results": {"notes": ["Band gap by G₀W₀: 2.43 eV with VASP's runs in place of those of our DFT code, against 2.45 from our DFT code alone. The least direct gap is 3.25 eV, against 3.19.", "G₀W₀ was repeated only on a coarser k-mesh and with the smaller bases, with no estimate of the repeat's own error. The corrections for finer meshes and for the largest basis are our DFT code's in both results, and are unchecked."]}, "run_times": {"this_calculation": ["VASP, G₀W₀@r²SCAN quasiparticle energies with their ground state, 4 runs (2 atoms): from 48 s (2×2×2 k-mesh, 448 bands, 260 eV screening cutoff) to 5.1 min (4×4×4 k-mesh, 112 bands, 100 eV screening cutoff) on 16 vCPUs, summing to 11 min."]}}